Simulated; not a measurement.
{"formula": "Fe6Ge2N", "space_group": "P4/mmm", "property": "relaxed structure and formation energy", "method": {"name": "r²SCAN", "program": "dft", "known_error": "On magnetic metals in our tests, it missed measured formation enthalpies by 0.08 eV per atom and volumes by 2% on average. Its competing phases and elements may have used any of our builds. Put on one zero, their energies agreed within 0.13 meV per atom in nine of ten, but about one magnetic run in fifty ended in another state."}, "notes": ["A learned potential took the relaxation's first steps, and DFT finished it. No distortion of lower symmetry was looked for, except any that an order of spins or orbitals brings, so the crystal may be unstable against one.", "The hull is built from a list of measured and predicted phases of these elements, in the same method. Most of those were relaxed by a learned potential and then loosely by DFT, which in a few left the potential's cell as it was.", "In our tests the cohesive energies of 22 transition metals missed by 0.4 eV per atom on average, and a compound carries its elements' errors in proportion.", "The states at the Fermi level are averaged over about 0.1 eV.", "A label such as Fe1 counts that element's sites, in the structure's order.", "Our list of phases has no other structure of this formula, so none was compared.", "The relaxed crystal is itself among the listed phases, one from the Materials Project.", "r²SCAN can give a metal moments that are too large, or that the real one lacks, and can choose the wrong order."], "caution": "Some of these results are doubtful; see the notes after them.", "structure": {"cell": {"a": 3.824, "c": 7.221}, "sites": [["Fe", "2e", 0, 0.5, 0.5], ["Fe", "2f", 0, 0.5, 0], ["Fe", "2g", 0, 0, 0.2744], ["Ge", "2h", 0.5, 0.5, 0.2627], ["N", "1a", 0, 0, 0]], "relaxed_in": "r²SCAN", "before_relaxation": {"source": "a calculated one from the Alexandria database", "space_group": "P4/mmm", "cell": {"a": 3.821, "c": 7.071}, "sites": [["Fe", "2e", 0, 0.5, 0.5], ["Fe", "2f", 0, 0.5, 0], ["Fe", "2g", 0, 0, 0.2712], ["Ge", "2h", 0.5, 0.5, 0.2574], ["N", "1a", 0, 0, 0]]}}, "values": {"formation_energy_eV_per_atom": -0.005, "energy_above_hull_meV_per_atom": 87, "cohesive_energy_eV_per_atom": 4.51, "band_gap_eV": 0.0, "states_at_fermi_level_per_eV_per_atom": 0.44, "unenhanced_sommerfeld_coefficient_mJ_per_K2_per_mol_of_atoms": 1.04, "density_g_per_cm3": 7.77, "volume_Å3_per_atom": 11.73, "magnetic_order": "ferrimagnetic", "kind_of_order_is_decided_in_this_method": false, "net_moment_μB_per_formula_unit": 6.29, "dimensions_of_bonding": 3, "is_polar": false, "nearest_neighbours_Å": {"Fe–N": 1.91, "Fe–Fe": 2.51, "Fe–Ge": 2.57}, "neighbours": {"Fe1": "8 Fe (4 at 2.51 and 4 at 2.70 Å) and 4 Ge at 2.57 Å [cuboctahedron]", "Fe2": "2 N at 1.91 Å (180° apart), 4 Ge at 2.69 Å and 8 Fe (4 at 2.70 and 4 at 2.75 Å)", "Fe3": "1 N at 1.98 Å, 8 Fe (4 at 2.51 and 4 at 2.75 Å) and 4 Ge at 2.71 Å", "Ge": "12 Fe (4 at 2.57, 4 at 2.69 and 4 at 2.71 Å) [cuboctahedron]", "N": "6 Fe (4 at 1.91 and 2 at 1.98 Å) [NFe₆ octahedron]"}, "shortest_distances_of_other_pairs_Å": {"Ge–Ge": 3.43}, "lowest_mixture_of_other_formulas": [{"formula": "Fe3Ge", "space_group": "Pm-3m", "share_of_atoms": 0.786, "formation_energy_eV_per_atom": -0.075, "structure_is_from": "the Materials Project"}, {"formula": "FeN", "space_group": "F-43m", "share_of_atoms": 0.154, "formation_energy_eV_per_atom": -0.15, "structure_is_from": "the Materials Project"}, {"formula": "Ge3N4", "space_group": "P6_3/m", "share_of_atoms": 0.06, "formation_energy_eV_per_atom": -0.164, "structure_is_from": "the Materials Project"}], "energy_above_that_mixture_meV_per_atom": 87}, "notes_on_the_results": {"notes": ["The formation energy is relative to ferromagnetic bcc Fe, diamond Ge and N₂ molecules.", "The magnetic order is undecided, since the lowest states are too close to rank with confidence."]}, "run_times": {"relaxation_and_ground_state": ["The learned potential PET-OMat, first guess at the structure, which DFT may not use (9 atoms): 9 s on 4 vCPUs (AMD EPYC).", "r²SCAN single point, 28 runs (9 atoms): from 7 s (100 k-points, spin-polarised) to 50 s (432 k-points, spin-polarised, light settings) on 4 vCPUs (AMD EPYC), summing to 11 min.", "r²SCAN single point, 13 runs (18 atoms, spin-polarised): from 11 s (256 k-points, light settings) to 32 s (484 k-points) on 16 vCPUs (AMD EPYC), summing to 3.3 min.", "r²SCAN relaxation, 8 runs (spin-polarised): from 12 s (9 atoms, 384 k-points, 6 steps) to 47 s (18 atoms, 245 k-points, 8 steps) on 16 vCPUs (AMD EPYC), summing to 3.1 min.", "r²SCAN single point with band energies (9 atoms, 968 k-points, bands at 205 k-points, spin-polarised): 15 s on 16 vCPUs (AMD EPYC).", "Together these used 2.5 vCPU-hours."]}}